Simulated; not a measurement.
{"formula": "InSb2Se4Br", "space_group": "C2/m", "property": "relaxed structure and ground state", "method": {"name": "rev-vdW-DF2", "program": "VASP 6.6.1", "in_general": "The crystal is relaxed with density functional theory in VASP, a plane-wave PAW code, using rev-vdW-DF2, a nonlocal van der Waals functional, with spin. DFT starts from a learned potential's guess (PET-MAD or PET-OMat) where that lies near the starting structure, and from the starting structure too where the guess goes far. A few collinear magnetic orders are tried wherever a moment survives, and the relaxation keeps the starting symmetry unless such an order lowers it. All this is at 0 K, for perfectly ordered crystals, without zero-point energy, spin–orbit coupling or a Hubbard U. VASP gives the energies, forces and stresses, and our own optimiser moves the atoms and the cell, with the stress corrected for the finite cutoff."}, "structure": {"cell": {"a": 20.898, "b": 4.04, "c": 11.982, "beta": 118.66}, "sites": [["In", "4i", 0.162, 0, 0.4361], ["Sb", "4i", 0.2042, 0, 0.0965], ["Sb", "4i", 0.4513, 0, 0.2239], ["Se", "4i", 0.037, 0, 0.2107], ["Se", "4i", 0.1782, 0, 0.8564], ["Se", "4i", 0.2859, 0, 0.6571], ["Se", "4i", 0.4017, 0, 0.9736], ["Br", "4i", 0.3979, 0, 0.4684]], "relaxed_in": "rev-vdW-DF2", "starting_structure": "a measured one from the Crystallography Open Database", "before_relaxation": {"space_group": "C2/m", "cell": {"a": 20.772, "b": 4.002, "c": 11.939, "beta": 118.14}, "sites": [["In", "4i", 0.1627, 0, 0.44], ["Sb", "4i", 0.2023, 0, 0.092], ["Sb", "4i", 0.4529, 0, 0.2226], ["Se", "4i", 0.0384, 0, 0.2147], ["Se", "4i", 0.1798, 0, 0.859], ["Se", "4i", 0.2879, 0, 0.6554], ["Se", "4i", 0.4028, 0, 0.9772], ["Br", "4i", 0.3956, 0, 0.4654]]}}, "values": {"volume_Å3_per_atom": 27.74, "density_g_per_cm3": 5.64, "formation_energy_eV_per_atom": -0.416, "band_gap_eV": 0.94, "least_direct_gap_eV": 1.03, "magnetic_order": "none"}, "measured": ["Measured at an unlisted temperature: a = 20.772 Å, b = 4.002 Å, c = 11.939 Å and β = 118.14° (Wang and Hwu, Chemistry of Materials, 2007; COD 4001461). The relaxed volume is 1.4% larger. In the measured cell, the relaxed fractional coordinates put every atom within 0.06 Å of its measured place."], "notes_on_the_results": {"notes": ["Relaxed InSb₂Se₄Br: space group C2/m, 16 atoms in the primitive cell, 27.74 Å³ per atom, 5.64 g/cm³", "Neighbours: In has 4 Se (1 at 2.67, 1 at 2.71 and 2 at 2.77 Å) and 2 Br at 2.89 Å [InSe₄Br₂ octahedron]. Sb1 has 5 Se (1 at 2.66, 2 at 2.81 and 2 at 3.02 Å) [SbSe₅ square pyramid; 2 more Se at 3.50 Å]. Sb2 has 5 Se (1 at 2.66, 2 at 2.76 and 2 at 3.13 Å). Se1 has 1 In at 2.71 Å and 2 Sb at 2.76 Å. Se2 has 5 Sb (1 at 2.66, 2 at 3.02 and 2 at 3.13 Å). Se3 has 3 In (1 at 2.67 and 2 at 2.77 Å). Se4 has 3 Sb (1 at 2.66 and 2 at 2.81 Å). Br has 2 In at 2.89 Å (89° apart). The shortest In–In distance is 3.81 Å.", "The strongest bonds, judged by their lengths, form layers, and the shortest contact between those is Se–Se at 3.38 Å.", "Formation energy: −0.416 eV per atom, from tetragonal In (space group I4/mmm), rhombohedral Sb (space group R-3m), trigonal Se (space group P3_121) and solid Br₂ (space group Cmce).", "Magnetism: no moments survive from a start with parallel spins.", "Band gap (rev-vdW-DF2): 0.94 eV, indirect, from a point near k = (0.41, 0, 0.12) to a point near k = (0.6, 0, −0.5). At their nearest, the two edges' k-points lie 0.27 Å⁻¹ apart. The least direct gap is 1.03 eV, at a point near k = (0.53, 0, −0.53). Here k is in the reciprocal axes of the conventional cell."]}, "run_times": {"this_calculation": ["VASP, rev-vdW-DF2 single point (16 atoms, 15 k-points, spin-polarised, light settings): 80 s on 32 vCPUs (Intel Xeon).", "The learned potential PET-OMat, finite-difference Hessian to precondition DFT's relaxation, 2 runs (16 atoms): 9 to 10 s each on 4 vCPUs (AMD EPYC).", "VASP, rev-vdW-DF2 relaxation, 2 runs (16 atoms): 7.5 min (15 k-points, 6 steps) and 8.1 min (60 k-points, 3 steps) on 32 vCPUs (AMD EPYC).", "VASP, rev-vdW-DF2 single point with band energies (16 atoms, 24 k-points, bands at 163 k-points): 14 min on 32 vCPUs (AMD EPYC).", "Together these used 16 vCPU-hours."]}}